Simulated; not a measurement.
{"formula": "C10H16CdN2O4S4", "space_group": "P-1", "property": "large polarons", "method": {"name": "r²SCAN+rVV10, by Fröhlich's model and Feynman's solution of it, from the band masses, the Born charges and the vibrations at Γ, with the response to a field in r²SCAN", "program": "dft", "known_error": "In our tests on six simple semiconductors and halides, the electrons' coupling lay within 20% of the value that follows from measurements in five (listed by Devreese, arXiv:cond-mat/0004497) and was half of it in CuCl (whose measured phonon we took from memory), and holes, edges of d or f bands and compounds of Pb, Bi or Po weren't tested."}, "notes": ["Masses are in electron masses, at the polar phonons' energy from each band edge, and α is the Fröhlich coupling. The model leaves out short-range forces, which can trap a carrier whatever its α.", "Here k is in the reciprocal vectors of the cell that is given.", "The remaining notes are on the crystal's structure and ground state.", "The gap in r²SCAN+rVV10 is typically 20 to 30% too narrow, by our tests."], "values": {"electron_frohlich_coupling": 8.64, "electron_polaron_binding_meV": null, "electron_polaron_mass_m_e": null, "hole_frohlich_coupling": null, "hole_polaron_binding_meV": null, "hole_polaron_mass_m_e": null, "mean_longitudinal_polar_phonon_meV": 24}, "structure": {"cell": {"a": 5.957, "b": 8.532, "c": 9.362, "alpha": 121.98, "beta": 99.22, "gamma": 93.58}, "sites": [["N", "2i", 0.3613, 0.1417, 0.1524], ["H", "2i", 0.018, 0.4406, 0.8013], ["H", "2i", 0.0156, 0.74, 0.4233], ["H", "2i", 0.3079, 0.4932, 0.3434], ["H", "2i", 0.3468, 0.4775, 0.0785], ["H", "2i", 0.4296, 0.1066, 0.7016], ["H", "2i", 0.3781, 0.4193, 0.778], ["H", "2i", 0.4388, 0.7326, 0.4727], ["H", "2i", 0.4215, 0.761, 0.0759], ["Cd", "1a", 0, 0, 0], ["C", "2i", 0.0993, 0.6773, 0.3148], ["C", "2i", 0.3315, 0.6228, 0.3466], ["C", "2i", 0.4435, 0.6007, 0.202], ["C", "2i", 0.4311, 0.7788, 0.2009], ["C", "2i", 0.4382, 0.807, 0.8038], ["O", "2i", -0.0102, 0.8138, 0.1203], ["O", "2i", 0.2145, 0.0366, 0.423], ["S", "2i", 0.1609, 0.729, 0.7355], ["S", "2i", 0.1673, 0.8497, 0.2677]], "relaxed_in": "r²SCAN+rVV10", "starting_structure": "a measured one from the Crystallography Open Database"}, "ground_state": {"method": "r²SCAN+rVV10", "program": "dft", "energy_above_hull_meV_per_atom": 218, "magnetic_order": "none"}, "notes_on_the_results": {"notes": ["ε∞ is 2.77 and ε₀ is 4.44, and 1/ε∞ − 1/ε₀, as a mean over directions, is 0.134. The longitudinal polar modes that screen most lie between 12 and 91 meV. One mean stands for them only roughly.", "Electrons, at a point near k = (0.06, 0.37, 0.22): the conductivity mass is 5.7, and α uses ⟨√m⟩² = 6.1. Summed over the polar modes, α is 8.64, and with a mean phonon of 24 meV the length √(ħ/2mω) is 5.1 Å. The polaron is bound by 259 meV, and its mass is 390. With the band's anisotropy, the coupling adds to the polaron's mass, to first order, as α = 10.38 would in a round band. By direction and band, the masses run from about 3.0 to 29 or more, so one mass stands for them only roughly. The polaron's binding and mass count as no value, since so strongly coupled a carrier may well trap itself and hop, which a large polaron's model doesn't describe.", "Holes, at the zone-boundary point k = (0, 0.5, 0): the conductivity mass is 2.9, and α uses ⟨√m⟩² = 4.0. Summed over the polar modes, α is 7.01, and with a mean phonon of 24 meV the length √(ħ/2mω) is 6.3 Å. The polaron is bound by 195 meV, and its mass is 130. With the band's anisotropy, the coupling adds to the polaron's mass, to first order, as α = 10.03 would in a round band. By direction and band, the masses run from about 1.3 to 94 or more, so one mass stands for them only roughly. The polaron's binding and mass are unsure, since so strongly coupled a carrier may well trap itself and hop, which a large polaron's model doesn't describe. Many carriers would lie further from the edge than the band was followed, so the conductivity mass and the polaron's mass are rough. None of these numbers for the holes counts as a value, since in some directions their band turns back short of the energy at which its mass is fitted, so that the fitted masses jump from one direction to the next, and since in r²SCAN+rVV10 another valley at the zone-boundary point k = (0, 0, 0.5), or a flat stretch of the band, lies within 0.05 eV of their edge, and the model leaves that out.", "Each band within 0.12 eV of an edge is calculated out to 0.4 Å⁻¹ from it, and interpolated smoothly between the calculated directions. The conductivity mass is from the carriers' mean squared speed in those bands, by Boltzmann's weights. Their kT is set to two fifths of the phonons' energy, so that a parabolic band's current would be carried at that energy.", "For the coupling and the range of masses, a band is taken as a parabola in each direction, which understates α and the polaron's mass where it flattens further out. Where it doesn't reach the phonons' energy, the parabola is fitted where it comes nearest to that, and is rough. In the coupling, a split-off band counts by its Boltzmann factor at 300 K, or is left out if it's over 0.04 eV away and flat in some direction. A polaron's mass is the conductivity mass times the factor that Feynman's whole solution gives for the ellipsoid that best fits its band.", "The remaining notes are on the crystal's structure and ground state.", "Its volume ends 8% smaller than in the measured structure from which it began. The calculation leaves out thermal and zero-point expansion."]}, "run_times": {"this_property": ["r²SCAN+rVV10 finite-difference Γ-point phonons with their ground state (37 atoms, 36 k-points): 13 min on 16 vCPUs (Intel Xeon).", "r²SCAN DFPT permittivity and Born charges with their ground state (37 atoms, 36 k-points, further k-points of its own for the field's response): 17 s on 16 vCPUs (Intel Xeon).", "r²SCAN+rVV10 single point with band energies, 4 runs (37 atoms, 36 k-points): from 6 s (bands at 7 k-points) to 41 s (bands at 392 k-points) on 16 vCPUs (Intel Xeon), summing to 69 s.", "Together these used 3.9 vCPU-hours."]}}